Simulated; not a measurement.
{"series": "added H, on bare Nb(110)", "what_changes": "the coverage", "about": "These values are gathered from the members' own records, and the series may have further members that aren't given here. A pair of members is compared in the methods that have both. The methods disagree on it if two put it in opposite orders, each by more than any stated margin, and it's otherwise too close to tell if one is within that margin. Signs are counted likewise. A percentage is null where the mean size is within the margin. Agreement between methods doesn't show that they're right.", "quantities": [{"quantity": "the mean energy of 1/2 H₂(g) → H(surface), in eV", "methods_and_checks": ["r²SCAN+rVV10, on the lowest structures that a search on learned potentials and DFT's relaxations found. A mean or a change counts from the starting surface. RPBE and rev-vdW-DF2 are single points on the r²SCAN+rVV10 structures and lattice, and of those only rev-vdW-DF2 has dispersion. The cell keeps the untreated lattice, so a modified layer can be strained. Energies have no zero-point, thermal or spin–orbit terms, and none is a barrier. Against measurements, r²SCAN+rVV10 overbound atoms on metals by a mean 12% of their bonds (28% for halogens), where RPBE erred by 5%, and its shifts of levels were off by 38%. Both missed our marks."], "members": [{"member": "1.1 per nm², or 1/12 for each (1×1) cell of the unreconstructed face", "note": "The added atoms lie on the surface, and break none of its back bonds.", "r²SCAN+rVV10": -1.07, "RPBE": -0.81, "rev-vdW-DF2": -0.93}, {"member": "3.3 per nm², or 1/4 for each (1×1) cell of the unreconstructed face", "note": "The added atoms lie on the surface, and break none of its back bonds.", "r²SCAN+rVV10": -1.1, "RPBE": -0.83, "rev-vdW-DF2": -0.95}, {"member": "4.3 per nm², or 1/3 for each (1×1) cell of the unreconstructed face", "note": "The added atoms lie on the surface, and break none of its back bonds.", "r²SCAN+rVV10": -1.09, "RPBE": -0.83, "rev-vdW-DF2": -0.95}, {"member": "6.5 per nm², or 1/2 for each (1×1) cell of the unreconstructed face", "note": "The added atoms lie on the surface, and break none of its back bonds.", "r²SCAN+rVV10": -1.1, "RPBE": -0.84, "rev-vdW-DF2": -0.96}, {"member": "9.8 per nm², or 3/4 for each (1×1) cell of the unreconstructed face", "note": "The added atoms lie on the surface, and break none of its back bonds.", "r²SCAN+rVV10": -1.07, "RPBE": -0.81, "rev-vdW-DF2": -0.93}, {"member": "13.0 per nm², or 1 for each (1×1) cell of the unreconstructed face", "note": "The added atoms lie on the surface, and break none of its back bonds.", "r²SCAN+rVV10": -1.06, "RPBE": -0.8, "rev-vdW-DF2": -0.91}, {"member": "19.6 per nm², or 3/2 for each (1×1) cell of the unreconstructed face", "note": "Back bonds broken in the cell: 0. Added atoms that lie beneath a neighbour: 6.", "r²SCAN+rVV10": -0.9, "RPBE": -0.63, "rev-vdW-DF2": -0.76}, {"member": "26.1 per nm², or 2 for each (1×1) cell of the unreconstructed face", "note": "Back bonds broken in the cell: 0. Added atoms that lie beneath a neighbour: 12.", "r²SCAN+rVV10": -0.82, "RPBE": -0.55, "rev-vdW-DF2": -0.67}], "agreement": {"margin": 0.03, "all methods": {"on_each_member's_sign": {"agree": 8, "disagree": 0}, "on_each_pair's_order": {"agree": 14, "disagree": 0, "too_close_to_tell": 14}}, "RPBE against r²SCAN+rVV10": {"on_each_member's_sign": {"agree": 8, "disagree": 0}, "on_each_pair's_order": {"agree": 14, "disagree": 0, "too_close_to_tell": 14}, "mean_difference": 0.264, "mean_absolute_difference_as_percent_of_the_mean_size": 25.7, "mean_absolute_difference_in_changes_between_members_as_percent_of_their_mean_size": 4.9}, "rev-vdW-DF2 against r²SCAN+rVV10": {"on_each_member's_sign": {"agree": 8, "disagree": 0}, "on_each_pair's_order": {"agree": 15, "disagree": 0, "too_close_to_tell": 13}, "mean_difference": 0.144, "mean_absolute_difference_as_percent_of_the_mean_size": 14.0, "mean_absolute_difference_in_changes_between_members_as_percent_of_their_mean_size": 4.9}}}, {"quantity": "the change of the work function, in eV", "methods_and_checks": [{"for": ["1.1 per nm², or 1/12 for each (1×1) cell of the unreconstructed face", "3.3 per nm², or 1/4 for each (1×1) cell of the unreconstructed face", "4.3 per nm², or 1/3 for each (1×1) cell of the unreconstructed face", "6.5 per nm², or 1/2 for each (1×1) cell of the unreconstructed face", "9.8 per nm², or 3/4 for each (1×1) cell of the unreconstructed face", "13.0 per nm², or 1 for each (1×1) cell of the unreconstructed face"], "about": "r²SCAN+rVV10, on the lowest structures that a search on learned potentials and DFT's relaxations found. A mean or a change counts from the starting surface. RPBE and rev-vdW-DF2 are single points on the r²SCAN+rVV10 structures and lattice, and of those only rev-vdW-DF2 has dispersion. The cell keeps the untreated lattice, so a modified layer can be strained. Energies have no zero-point, thermal or spin–orbit terms, and none is a barrier. Against measurements, r²SCAN+rVV10 overbound atoms on metals by a mean 12% of their bonds (28% for halogens), where RPBE erred by 5%, and its shifts of levels were off by 38%. Both missed our marks."}, {"for": ["19.6 per nm², or 3/2 for each (1×1) cell of the unreconstructed face", "26.1 per nm², or 2 for each (1×1) cell of the unreconstructed face"], "about": "r²SCAN+rVV10, on the lowest structures that a search on learned potentials and DFT's relaxations found. A mean or a change counts from the starting surface. RPBE and rev-vdW-DF2 are single points on the r²SCAN+rVV10 structures and lattice, and of those only rev-vdW-DF2 has dispersion. The cell keeps the untreated lattice, so a modified layer can be strained. Energies have no zero-point, thermal or spin–orbit terms, and none is a barrier. Against measurements, r²SCAN+rVV10 overbound atoms on metals by a mean 12% of their bonds (28% for halogens), where RPBE erred by 5%, and its shifts of levels were off by 38%. Both missed our marks. A rebuilt layer's shift of levels depends on the structure that its search ended in, which all the methods share. In 76 such layers a second search moved it by a mean 22% (0.24 eV) in r²SCAN+rVV10, and by up to 2 eV, with a change of sign. It moved 78 plain overlayers' shifts by a mean 4%, and seven of those by 0.05 to 0.5 eV."}], "members": [{"member": "1.1 per nm², or 1/12 for each (1×1) cell of the unreconstructed face", "r²SCAN+rVV10": -0.03, "RPBE": -0.02, "rev-vdW-DF2": -0.02}, {"member": "3.3 per nm², or 1/4 for each (1×1) cell of the unreconstructed face", "r²SCAN+rVV10": -0.1, "RPBE": -0.08, "rev-vdW-DF2": -0.06}, {"member": "4.3 per nm², or 1/3 for each (1×1) cell of the unreconstructed face", "r²SCAN+rVV10": -0.14, "RPBE": -0.1, "rev-vdW-DF2": -0.08}, {"member": "6.5 per nm², or 1/2 for each (1×1) cell of the unreconstructed face", "r²SCAN+rVV10": -0.18, "RPBE": -0.12, "rev-vdW-DF2": -0.09}, {"member": "9.8 per nm², or 3/4 for each (1×1) cell of the unreconstructed face", "r²SCAN+rVV10": -0.25, "RPBE": -0.16, "rev-vdW-DF2": -0.13}, {"member": "13.0 per nm², or 1 for each (1×1) cell of the unreconstructed face", "r²SCAN+rVV10": -0.18, "RPBE": -0.09, "rev-vdW-DF2": -0.06}, {"member": "19.6 per nm², or 3/2 for each (1×1) cell of the unreconstructed face", "r²SCAN+rVV10": -0.32, "RPBE": -0.21, "rev-vdW-DF2": -0.19}, {"member": "26.1 per nm², or 2 for each (1×1) cell of the unreconstructed face", "r²SCAN+rVV10": -0.29, "RPBE": -0.19, "rev-vdW-DF2": -0.16}], "agreement": {"margin": 0.03, "all methods": {"on_each_member's_sign": {"agree": 7, "disagree": 0, "too_close_to_tell": 1}, "on_each_pair's_order": {"agree": 20, "disagree": 0, "too_close_to_tell": 8}}, "RPBE against r²SCAN+rVV10": {"on_each_member's_sign": {"agree": 7, "disagree": 0, "too_close_to_tell": 1}, "on_each_pair's_order": {"agree": 21, "disagree": 0, "too_close_to_tell": 7}, "mean_difference": 0.065, "mean_absolute_difference_as_percent_of_the_mean_size": 34.9, "mean_absolute_difference_in_changes_between_members_as_percent_of_their_mean_size": 38.7}, "rev-vdW-DF2 against r²SCAN+rVV10": {"on_each_member's_sign": {"agree": 7, "disagree": 0, "too_close_to_tell": 1}, "on_each_pair's_order": {"agree": 20, "disagree": 0, "too_close_to_tell": 8}, "mean_difference": 0.0875, "mean_absolute_difference_as_percent_of_the_mean_size": 47.0, "mean_absolute_difference_in_changes_between_members_as_percent_of_their_mean_size": 45.3}}}, {"quantity": "the energy to take off Nb(g), in eV", "methods_and_checks": ["r²SCAN+rVV10. Each value is one local removal from the lowest structure that a search found, with ligands from within 5 Å. What stays behind was only relaxed, so a value is an upper bound, and can jump by several eV between members with the atom that was within reach and how well its hole heals. All the methods share those structures, so their agreement doesn't make such a jump a trend in etching. None has been checked against a measurement. RPBE and rev-vdW-DF2 are single points on the r²SCAN+rVV10 structures and lattice, and of those only rev-vdW-DF2 has dispersion. The cell keeps the untreated lattice, so a modified layer can be strained. Energies have no zero-point, thermal or spin–orbit terms, and none is a barrier."], "members": [{"member": "1.1 per nm², or 1/12 for each (1×1) cell of the unreconstructed face", "note": "Bonds cut: 6 Nb–Nb and 1 Nb–H.", "r²SCAN+rVV10": 8.32, "RPBE": 7.8, "rev-vdW-DF2": 8.85}, {"member": "3.3 per nm², or 1/4 for each (1×1) cell of the unreconstructed face", "note": "Bonds cut: 6 Nb–Nb and 1 Nb–H.", "r²SCAN+rVV10": 8.13, "RPBE": 7.62, "rev-vdW-DF2": 8.67}, {"member": "4.3 per nm², or 1/3 for each (1×1) cell of the unreconstructed face", "note": "Bonds cut: 6 Nb–Nb and 1 Nb–H.", "r²SCAN+rVV10": 8.1, "RPBE": 7.59, "rev-vdW-DF2": 8.65}, {"member": "6.5 per nm², or 1/2 for each (1×1) cell of the unreconstructed face", "note": "Bonds cut: 6 Nb–Nb and 2 Nb–H.", "r²SCAN+rVV10": 8.2, "RPBE": 7.66, "rev-vdW-DF2": 8.74}, {"member": "9.8 per nm², or 3/4 for each (1×1) cell of the unreconstructed face", "note": "Bonds cut: 6 Nb–Nb and 3 Nb–H.", "r²SCAN+rVV10": 8.38, "RPBE": 7.93, "rev-vdW-DF2": 8.9}, {"member": "13.0 per nm², or 1 for each (1×1) cell of the unreconstructed face", "note": "Bonds cut: 6 Nb–Nb and 3 Nb–H.", "r²SCAN+rVV10": 8.5, "RPBE": 7.98, "rev-vdW-DF2": 8.96}, {"member": "19.6 per nm², or 3/2 for each (1×1) cell of the unreconstructed face", "note": "Bonds cut: 6 Nb–Nb and 5 Nb–H.", "r²SCAN+rVV10": 8.51, "RPBE": 7.81, "rev-vdW-DF2": 8.88}, {"member": "26.1 per nm², or 2 for each (1×1) cell of the unreconstructed face", "note": "Bonds cut: 5 Nb–H and 6 Nb–Nb.", "r²SCAN+rVV10": 8.66, "RPBE": 7.96, "rev-vdW-DF2": 9.03}], "agreement": {"margin": 0.03, "all methods": {"on_each_member's_sign": {"agree": 8, "disagree": 0}, "on_each_pair's_order": {"agree": 22, "disagree": 1, "too_close_to_tell": 5}}, "RPBE against r²SCAN+rVV10": {"on_each_member's_sign": {"agree": 8, "disagree": 0}, "on_each_pair's_order": {"agree": 22, "disagree": 1, "too_close_to_tell": 5}, "mean_difference": -0.556, "mean_absolute_difference_as_percent_of_the_mean_size": 6.7, "mean_absolute_difference_in_changes_between_members_as_percent_of_their_mean_size": 41.2}, "rev-vdW-DF2 against r²SCAN+rVV10": {"on_each_member's_sign": {"agree": 8, "disagree": 0}, "on_each_pair's_order": {"agree": 24, "disagree": 0, "too_close_to_tell": 4}, "mean_difference": 0.485, "mean_absolute_difference_as_percent_of_the_mean_size": 5.8, "mean_absolute_difference_in_changes_between_members_as_percent_of_their_mean_size": 34.8}}}]}